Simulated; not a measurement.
{"formula": "C11H10O5", "space_group": "P2_1", "property": "band gap", "method": {"name": "HSE06, without phonons or spin–orbit coupling, but for the values that name the coupling", "program": "dft", "known_error": "In our tests on crystals of molecules or rare-gas atoms, HSE06's gap was 2 to 4.6 eV narrower than our G₀W₀'s and 3.8 narrower than one measured band gap, though 0.3 above one edge of absorption."}, "notes": ["Coordinates of k are in the reciprocal axes of the conventional cell."], "structure": {"cell": {"a": 7.041, "b": 9.025, "c": 7.296, "beta": 99.95}, "sites": [["C", "2a", 0.0217, 0, 0.168], ["C", "2a", 0.0626, 0.145, 0.2151], ["C", "2a", 0.1002, 0.8877, 0.2897], ["C", "2a", 0.1763, 0.1865, 0.3853], ["C", "2a", 0.2152, 0.3471, 0.4068], ["C", "2a", 0.2083, 0.9264, 0.4655], ["C", "2a", 0.2443, 0.0761, 0.5157], ["C", "2a", 0.2961, 0.8079, 0.5879], ["C", "2a", 0.332, 0.9803, 0.8394], ["C", "2a", 0.3571, 0.104, 0.7069], ["C", "2a", 0.4636, 0.9918, 0.0244], ["H", "2a", 0.0087, 0.2316, 0.1171], ["H", "2a", 0.0627, 0.4703, 0.9655], ["H", "2a", 0.1414, 0.6797, 0.3225], ["H", "2a", 0.1807, 0.9734, 0.8555], ["H", "2a", 0.3338, 0.4971, 0.5676], ["H", "2a", 0.3092, 0.2059, 0.764], ["H", "2a", 0.3861, 0.4922, -0.0051], ["H", "2a", 0.4409, 0.899, 0.1138], ["H", "2a", 0.4356, 0.0945, 0.0939], ["H", "2a", 0.5101, 0.1187, 0.6994], ["O", "2a", 0.0679, 0.7486, 0.2317], ["O", "2a", 0.1493, 0.4376, 0.2877], ["O", "2a", 0.3033, 0.6792, 0.5315], ["O", "2a", 0.3295, 0.3874, 0.5639], ["O", "2a", 0.376, 0.8366, 0.7612]], "relaxed_in": "r²SCAN+rVV10", "starting_structure": "a measured one from the Crystallography Open Database"}, "values": {"band_gap_eV": 4.24, "gap_type": "indirect, but nearly direct", "valence_top_at": "zone-boundary point k = (0, 0, 0.5)", "conduction_bottom_at": "zone-boundary point k = (0.5, 0, 0)", "least_direct_gap_eV": 4.27, "least_direct_gap_at": "zone-boundary point k = (0, 0, 0.5)", "band_gap_with_spin_orbit_eV": 4.23}, "ground_state": {"method": "r²SCAN+rVV10", "program": "dft", "energy_above_hull_meV_per_atom": 176, "band_gap_eV": 3.43, "magnetic_order": "none"}, "notes_on_the_results": {"notes": ["The gap with spin–orbit coupling is HSE06's, less the 0.01 eV that the coupling takes from the gap in r²SCAN on this structure.", "The remaining notes are on the crystal's structure and ground state.", "Its volume ends 5% smaller than in the measured structure from which it began. The calculation leaves out thermal and zero-point expansion."]}, "run_times": {"this_property": ["HSE06 single point with band energies (52 atoms, 12 k-points, bands at 7 k-points): 21 s on 16 vCPUs (AMD EPYC).", "r²SCAN single point, 2 runs (52 atoms): 6 s (24 k-points) and 15 s (90 k-points) on 16 vCPUs (AMD EPYC).", "r²SCAN single point with band energies, 2 runs (52 atoms, 24 k-points): 12 s (bands at 43 k-points) and 38 s (bands at 82 k-points) on 16 vCPUs.", "r²SCAN+SOC single point with band energies (52 atoms, 24 k-points, with a search for the band edges over many further k-points): 73 s on 16 vCPUs (AMD EPYC).", "Together these used 44 vCPU-minutes.", "Of these, the runs added for a study of the band edges with spin–orbit coupling (methods run: r²SCAN, r²SCAN+SOC) used 38 vCPU-minutes.", "A calculation may also rest on runs that weren't added for it."]}}